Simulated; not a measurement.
{"formula": "CuCdAlS3", "space_group": "Cm", "property": "spontaneous polarisation and its reversal", "method": {"name": "r²SCAN, by the Berry phase along a path from a relaxed non-polar structure, at 0 K", "program": "The DFT code, with our own scripts for that structure, the path, the branch and the barrier", "known_error": "The error of these figures isn't known, since our tests against measurement counted no such run."}, "notes": ["Of five far references that were found, DFT was given only the one that a learned potential, PET-OMat, chose after relaxing each itself. No value here is the potential's.", "References were sought only in the crystal's primitive cell. An antipolar order that needs a larger cell wasn't tried, and could lie far lower, even below the crystal.", "The search can miss a real ferroelectric, as in our tests it did NaNO₂, which reverses by turning its groups.", "The remaining notes are on the crystal's structure and ground state.", "r²SCAN puts Cu's and Ag's filled d levels too high, so such a compound's gap is typically 0.6 to 1.1 eV too narrow, and can close."], "caution": "Some of these results are doubtful; see the notes after them.", "values": {"spontaneous_polarisation_μC_per_cm2": null, "switching_barrier_upper_bound_meV_per_atom": null, "polar_well_depth_upper_bound_meV_per_atom": null, "ideal_switching_field_upper_bound_MV_per_cm": null}, "structure": {"cell": {"a": 12.811, "b": 3.834, "c": 5.531, "beta": 115.36}, "sites": [["Cu", "2a", 0, 0, 0], ["Cd", "2a", 0.331, 0, 0.3161], ["Al", "2a", 0.6573, 0, 0.632], ["S", "2a", 0.1497, 0, 0.8632], ["S", "2a", 0.5083, 0, 0.2315], ["S", "2a", 0.8283, 0, 0.6111]], "relaxed_in": "r²SCAN", "starting_structure": "a calculated one, made by putting other elements into a structure from the Materials Project or the Crystallography Open Database and relaxing it with the learned potential PET-OMat"}, "ground_state": {"method": "r²SCAN", "program": "dft", "energy_above_hull_meV_per_atom": 28, "magnetic_order": "none"}, "notes_on_the_results": {"notes": ["This run failed a check, so its figures are only in these notes, as calculated, and aren't given as values. The route that was found is so long and so high that it says little of the crystal's own polarisation.", "The polarisation came out as 126 μC/cm², along [1 0 −0.57]. The polarisation is the change from the reference, a non-polar structure halfway to the reversed crystal, on the one branch that the Berry phase follows over 10 points of a path from there to the crystal, which are interpolated and not relaxed. It is the charge that this route carries, and one that moves other atoms, or turns whole molecules, can give another size or the opposite sign.", "Relaxed with its symmetry held, the reference has space group P-1, and came out 456 meV per atom above the crystal.", "With its own axes and origin, it has a = 4.207 Å, b = 4.98 Å, c = 6.232 Å, alpha = 104.86°, beta = 99.64° and gamma = 90.15°, with Cu at 1a (0, 0, 0), Cd at 1f (0.5, 0, 0.5), Al at 1e (0.5, 0.5, 0), S at 1d (0.5, 0, 0) and S at 2i (0.1876, 0.5812, 0.2765).", "From the reference to the crystal, the crystal's sites move along the polarisation by Cu +0.84, Cd +0.81, Al +2.37, S1 +0.05, S2 +0.17 and S3 −0.22 Å, measured from the mean of the S atoms.", "Barrier to reversal: at most 574 meV per atom, at 59% of the way from the crystal to the reference. The points between the two are interpolated and not relaxed, so the hump may be far smaller or absent on a better path, and another route could be easier. Without the hump, the barrier would be the reference's own height.", "Ideal switching field: at most 117 MV/cm, from the path's steepest slope of the energy against the polarisation, with the whole crystal turning over at once. Real crystals switch at far lower fields, by moving the walls between domains, if they don't break down first.", "The path has a gap at every point that was calculated, and the reference's is 0.77 eV.", "The search found only far references, which take a large shear, or a shift of over 1.2 Å for some atom or 0.56 Å as a root mean square. A real crystal may well not switch by so long a route.", "A path with a barrier of over 300 meV per atom doesn't show that a field could reverse the crystal."]}, "run_times": {"this_property": ["The learned potential PET-OMat, screening of polarisation-switching paths (6 atoms, 5 paths): 23 s on 4 vCPUs (AMD EPYC).", "r²SCAN relaxation (6 atoms, 80 k-points, 12 steps): 28 s on 4 vCPUs (AMD EPYC).", "r²SCAN relaxation (6 atoms, 168 k-points, 6 steps): 12 s on 16 vCPUs (AMD EPYC).", "r²SCAN single point (6 atoms, 360 k-points): 18 s on 4 vCPUs (AMD EPYC).", "r²SCAN single point with band energies (6 atoms, 192 k-points, bands at 525 k-points): 10 s on 16 vCPUs (AMD EPYC).", "r²SCAN single point with band energies, 2 runs (6 atoms, 192 k-points): 11 s (bands at 15 k-points) and 13 s (bands at 36 k-points) on 4 vCPUs (AMD EPYC).", "r²SCAN single point with Berry-phase polarisation, 9 runs (6 atoms, 800 k-points): 13 to 20 s each on 16 vCPUs (AMD EPYC), summing to 2.5 min.", "r²SCAN single point with Berry-phase polarisation (6 atoms, 800 k-points): 35 s on 4 vCPUs (AMD EPYC).", "Together these used 55 vCPU-minutes."]}}